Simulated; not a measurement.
{"formula": "Cs3CeBi2Se6", "space_group": "C2/m", "property": "refractive index and optical absorption", "method": {"name": "r²SCAN+rVV10 by independent particles, moved to HSE06's gap, without excitons, local fields, phonons or spin–orbit coupling", "program": "dft", "known_error": "In our test on PbTe, whose gap spin–orbit coupling nearly closes, this method falsely made it a solar cell of 28% efficiency."}, "notes": ["Spin–orbit coupling, which is left out, splits a partly filled f shell, and may change the gap and this spectrum markedly.", "The onsets share the error of HSE06's gap. We have no test on such magnets, and in our tests on 44 magnetic insulators of 3d metals HSE06 missed the measured gap by 0.7 eV on average.", "Coordinates of k are in the reciprocal axes of the conventional cell.", "The remaining notes are on the crystal's structure and ground state.", "r²SCAN leaves the 4f electron of trivalent Ce at the Fermi level, which can make an insulator a metal. A partly filled 4f shell has several states in r²SCAN, and a calculation can end in one that is up to 0.1 eV per atom above the lowest.", "The ground state's two gaps alone don't show whether spin–orbit coupling has inverted the bands.", "With spin–orbit coupling a gap in r²SCAN+rVV10 is usually too narrow, unless the bands are inverted, so it needn't be nearer the real one than the gap without.", "r²SCAN+rVV10 can choose the wrong magnetic order, or give one to a crystal that really has none."], "caution": "Some of these results are doubtful; see the notes after them.", "structure": {"cell": {"a": 7.523, "b": 13.037, "c": 8.696, "beta": 106.74}, "sites": [["Cs", "2a", 0, 0, 0], ["Cs", "4g", 0, 0.3334, 0], ["Ce", "2d", 0, 0.5, 0.5], ["Bi", "4h", 0, 0.1668, 0.5], ["Se", "4i", 0.2283, 0, 0.6926], ["Se", "8j", 0.2325, 0.3318, 0.6934]], "relaxed_in": "r²SCAN+rVV10", "starting_structure": "a calculated one from the Alexandria database"}, "values": {"refractive_index_at_long_wavelengths": 2.42, "electronic_permittivity": 5.85, "refractive_index_at_589_nm": 2.55, "refractive_index_at_589_nm_by_polarisation": {"perpendicular to the ab plane": 2.43, "along b": 2.61, "along a": 2.61}, "birefringence_at_long_wavelengths": 0.143, "birefringence_at_589_nm": 0.18, "abbe_number": null, "onset_of_direct_absorption_at_1_per_μm_eV": 4.2, "onset_above_band_gap_eV": 1.62, "onset_of_direct_absorption_at_10_per_μm_eV": 4.37, "direct_absorption_at_589_nm_per_μm": 0, "efficiency_of_an_ideal_solar_cell_0.5_μm_thick_by_direct_absorption_percent": 1.7}, "ground_state": {"method": "r²SCAN+rVV10", "program": "dft", "energy_above_hull_meV_per_atom": 0, "magnetic_order": "ferromagnetic", "kind_of_order_is_decided_in_this_method": false}, "notes_on_the_results": {"notes": ["Spin–orbit coupling takes much of r²SCAN+rVV10's gap, so this spectrum, which lacks it, may be far from the real one.", "Every transition is moved up by 1.67 eV, which makes the least direct gap 2.58 eV, as in HSE06. That is also its band gap.", "The transition across r²SCAN+rVV10's least direct gap, at the zone-boundary point k = (0, 0, 0.5), is forbidden or nearly so: its Kane energy 2|p|²/m is under 0.01 eV. The first transition at that point whose mean Kane energy is 1 eV or more lies 1.83 eV higher.", "Direct absorption that is under 1 per μm, but can still matter in a thick piece, begins at the least direct gap of 2.58 eV.", "The polarisations' onsets lie close together: their spread, from where one reaches 1 per μm to where all do, is 0.06 eV.", "Up to 10 eV, the mean ε₂, smoothed by 0.1 eV, has peaks of 17 at 5.1 eV and 5.5 at 8.1 eV.", "The mean index rises by 0.1053 from 656 to 486 nm, for an Abbe number of 14.7, which doesn't count, since the crystal absorbs at or near those wavelengths.", "Sunlight (AM1.5G) offers 5.3 mA/cm² above the band gap of 2.58 eV, of which a film 500 nm thick on a mirror, with no reflection at its front, absorbs 0.8. With only the radiative loss of a perfect absorber with that gap, a film's efficiency would be 1.7%. That is as uncertain as the absorption near the edge.", "The shift exceeds the gap that it corrects, so the strength of the absorption near the edge is uncertain. Where that absorption is strong, the index is uncertain too, even at long wavelengths. In a magnet one shift for all transitions is crude, and those within an ion's own shell, which colour many such crystals, are missing. With Bi, spin–orbit coupling could lower the edge by anything from almost nothing to about 1.2 eV, and no value from this spectrum is corrected for that. If p, d or f levels of Bi form a band edge, spin–orbit coupling mixes them, which can brighten a weak or forbidden transition, though not one that parity forbids. r²SCAN+rVV10 misplaces the f levels of Ce, so the transitions from or to them are unreliable.", "The remaining notes are on the crystal's structure and ground state.", "The magnetic order is undecided, since the lowest states are too close to rank with confidence.", "The magnetic order is in doubt, since the runs that ranked the orders may have filled the orbitals differently.", "Beside the open 4f shell of trivalent Ce, the gap in r²SCAN+rVV10 usually opens at the 4f levels, and one of this size was typically a third of HSE06's in our tests."]}, "run_times": {"this_property": ["HSE06 single point with band energies (12 atoms, 3×3×3 k-mesh, bands at 6 k-points, spin-polarised): 10 min on 16 vCPUs (Intel Xeon).", "r²SCAN+rVV10 single point with independent-particle optics, 2 runs (12 atoms, 100 k-points, spin-polarised): 8.8 min (1 k-point for the optics, 33 empty bands) and 16 min (83 empty bands, k·p interpolation between the k-points) on 16 vCPUs (Intel Xeon).", "Together these used 9.4 vCPU-hours."]}}